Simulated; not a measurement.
{"what": "The least recoil energy that knocks F off a surface, as in sputtering and in the ion step of plasma atomic layer etching", "surface": "bare amorphous InGaZnO₄, then modified (added HF: 7 in the cell, or 6.0 per nm²)", "kick": "It's given to the F atom, along the outward normal.", "series": "Other records change the material, its ending, the modifier, its coverage, the kicked atoms or the angle.", "method": "Born–Oppenheimer molecular dynamics in plane-wave PAW DFT, with r²SCAN in VASP, a cutoff of 400 eV and no dipole correction. It has Γ alone, Gaussian smearing of 0.08 eV, whose free energy it follows, and the PAW files F, Ga_d, H, In_d, O and Zn.", "search": "The kicked atoms are given one common velocity, and the rest start still, at 0 K. Velocity Verlet moves them on VASP's forces, with no thermostat and a time step that keeps each move under about 0.1 Å. As bonds stretch, the electrons are solved again from spin-polarised starts, and a lower state is taken. A trial near the threshold then goes back to about where that state became the lower. The energy that it still gains is added to the outward motion of the kicked atoms and their ligands. A trial ends once the leading atom has turned back, or has come clear, with whatever it carries, by 2.5 Å more than the covalent radii's sum and at least 4 Å, or by 0.8 Å less once it's over the whole slab and pulled by under 0.2 eV/Å. One that does neither in 1.6 ps or 700 steps, or that nears the slab's next image, counts as not leaving. One that is clear counts as leaving if it has energy to spare. That is its kinetic energy along the normal, less the binding that remains and the numerical drift of the total energy, of which a hot molecule, or one with atoms that weren't kicked, is charged only its rise's share. The binding comes from the slab and the fragment calculated apart, each neutral and as it stands. Kicks are tried until one that takes it off and one that doesn't lie within 6%. That assumes that a stronger kick never does less, which can fail where the atom runs into others or can take them with it. Where that seemed likely, a weaker kick was tried too.", "limits": "This is one site and one direction, and counts only the first flight. What leaves is taken to be neutral, and the electrons stay in their lowest state that was found. Their total spin is free to change, which a real flight may be too quick for, and would then cost more. There are no vibrations, which would spread the threshold, and no spin–orbit coupling, which would lower it for a heavy open-shell atom. It isn't the ion energy at which sputtering begins, since an ion passes on only part of its energy, and that has to be turned outwards.", "check_against_measurements": "Three thresholds in r²SCAN were checked against electron-beam damage. A threshold's largest part is the energy to free an atom, which was checked by 24 elements' cohesive energies, without zero-point or spin–orbit terms. In r²SCAN those are a mean of 0.36 eV (6%) off, and the differences between elements 0.51 eV (25%), of which 94% have the right sign. The three thresholds meet the marks that were set beforehand, and those differences miss theirs, of 20%. Neither check has a surface of this sort, so it's unchecked.", "slab": "Ga₁₂In₁₂Zn₁₂F₇H₁₃O₅₁, over 116 Å². The slab was cut from a glass that the learned potential PET-MAD-S 1.6 quenched from the melt, and that r²SCAN+rVV10 relaxed to zero stress. Its lower part is held, and carries three split water molecules. That potential placed the water, and annealed the slab, and r²SCAN+rVV10 then chose among several forms. Of the surface before its modification: This is one patch of 1.2 nm² of one glass, whose sites differ from each other and from other patches'. The modified layer is the lowest, in r²SCAN+rVV10 in our DFT code, of those that learned potentials proposed after 10,129 trial structures. A plasma leaves a layer that is less ordered, and often thicker. Its lattice is r²SCAN+rVV10's, from our DFT code. Its free atoms were relaxed in r²SCAN in VASP, to a largest force of 0.04 eV/Å.", "threshold_in_r²SCAN": {"eV": 6.01, "between_eV": [5.809, 6.129], "found": "where the spare energy vanishes, by interpolation", "the_F_leaves_just_above_it_as": "F", "ratio_to_the_frozen_removal_energy": 1.05}, "doubts": ["Some of these results are doubtful; see the notes after them."], "the_kicked_atoms": {"about": "In r²SCAN, before the kick. Bonds are judged by distance, up to 1.25 times the covalent radii's sum, but none is counted between a compound's cations, and only one for an H on a non-metal. Bader's charges scatter by about 0.1 e between like atoms.", "kicked_mass_Da": 19.0, "depth_of_the_F_under_the_highest_atom_Å": 0.38, "bonds_to_the_rest_Å": {"F–Zn": [2.14], "F–In": [2.12]}, "Bader_charges_e": {"the_kicked_F": -0.78, "mean_of_the_atoms_that_hold_it": {"In": 2.06, "Zn": 1.41}}, "the_slab's_gap_on_these_k_points_eV": 2.27}, "frozen_removal_energy": {"about": "The energy to take the kicked atoms far away with every atom frozen, theirs and the slab's, as single points on the r²SCAN structure. The slab and the free atoms are each neutral, and each the lowest that a few starting spins led to. The other methods start from r²SCAN's electronic states, and only rVV10 has long-range dispersion. Nothing relaxes, so it's more than a desorption energy.", "eV": {"r²SCAN": 5.74, "r²SCAN+rVV10": 5.78, "PBEsol": 5.74, "RPBE": 5.2, "HSE06": 5.58}, "the_methods": "agree that it costs energy", "spread_eV": 0.58, "spread_%_of_r²SCAN's": 10.2, "moments_in_r²SCAN_μB": {"free F": 1, "the slab that is left": 1.0}}, "trials_in_r²SCAN": [{"kick_eV": 5.809, "outcome": "F comes clear, but would fall back", "after_fs": 75, "steps_calculated": 52, "highest_rise_Å": 3.71, "kinetic_energy_along_the_normal_eV": 1.22, "binding_that_remains_eV": 1.32, "spare_eV": -0.18, "gained_by_changes_of_spin_state_eV": 0.01, "drift_of_the_total_energy_%_of_the_kick": 1.3}, {"kick_eV": 6.129, "outcome": "F leaves", "after_fs": 68, "steps_calculated": 48, "highest_rise_Å": 3.65, "kinetic_energy_along_the_normal_eV": 1.58, "binding_that_remains_eV": 1.36, "spare_eV": 0.11, "gained_by_changes_of_spin_state_eV": 0.01, "drift_of_the_total_energy_%_of_the_kick": 1.8}, {"kick_eV": 6.466, "outcome": "F leaves", "after_fs": 65, "steps_calculated": 46, "highest_rise_Å": 3.67, "kinetic_energy_along_the_normal_eV": 1.88, "binding_that_remains_eV": 1.37, "spare_eV": 0.43, "gained_by_changes_of_spin_state_eV": 0.02, "drift_of_the_total_energy_%_of_the_kick": 1.2}, {"kick_eV": 8.329, "outcome": "F leaves", "after_fs": 51, "steps_calculated": 41, "highest_rise_Å": 3.67, "kinetic_energy_along_the_normal_eV": 3.73, "binding_that_remains_eV": 1.41, "spare_eV": 2.24, "gained_by_changes_of_spin_state_eV": 0.01, "drift_of_the_total_energy_%_of_the_kick": 0.9}], "the_slowest_flight_that_left": {"about": "In r²SCAN, after the kick of 6.129 eV. The rise, the kinetic energy and the pull are along the normal, for the centre of mass of the kicked atoms with any ligands that hung on them, less any that have broken away. Their moment is that within the PAW spheres, which hold only part of it.", "columns": ["fs", "rise_Å", "kinetic_energy_eV", "the_cell's_potential_energy_eV", "pull_back_eV_per_Å", "moment_μB"], "rows": [[6.98, 0.54, 5.36, 0.78, 2.16, 0.0], [14.68, 1.07, 4.15, 1.94, 2.16, 0.0], [21.92, 1.51, 3.28, 2.74, 1.8, 0.0], [30.92, 2.0, 2.55, 3.46, 1.22, 0.0], [41.42, 2.51, 2.08, 3.93, 0.71, 0.23], [53.42, 3.04, 1.78, 4.11, 0.45, 0.33], [65.42, 3.53, 1.61, 4.21, 0.29, 0.38]], "hardest_pull_eV_per_Å": 2.35, "at_a_rise_of_Å": 0.8, "as_F_comes_clear": {"angle_from_the_normal_deg": 10, "kinetic_energy_of_its_sideways_motion_eV": 0.05, "kinetic_energy_of_the_slab_eV": 0.38, "largest_move_of_an_atom_of_the_slab_Å": 0.4}}, "least_energy_of_a_particle_that_could_give_the_kick": {"about": "By the kinematics of one elastic head-on collision, from the r²SCAN threshold. They hold only for one direct hit from behind the atom, as by an electron that has crossed a thin foil, and aren't thresholds for a plasma's ions.", "an_ion_eV": {"He": 10.4, "Ne": 6.01, "Ar": 6.88, "Kr": 9.97, "Xe": 13.6}, "an_electron_keV": 49.6}, "tests_of_the_method": {"The frozen removal energy in r²SCAN on a shifted 2×2 mesh": {"eV": 5.87, "difference_eV": 0.14, "difference_%": 2.4}}, "structure": {"about": "In Å, with atoms counted from 0.", "cell": [[10.829, 0.0, 0.0], [0.318, 10.751, 0.0], [0.0, 0.0, 26.1]], "symbols": ["O", "O", "Zn", "Zn", "O", "In", "In", "O", "O", "O", "Zn", "O", "O", "In", "Ga", "Ga", "O", "O", "O", "O", "O", "Zn", "O", "In", "In", "O", "O", "O", "O", "In", "O", "In", "Zn", "O", "Ga", "Zn", "In", "O", "Zn", "O", "O", "H", "H", "O", "H", "H", "O", "H", "H", "In", "O", "O", "O", "O", "Ga", "O", "O", "Zn", "O", "O", "Ga", "O", "O", "O", "O", "Ga", "Ga", "In", "Zn", "O", "Zn", "In", "In", "Ga", "O", "O", "O", "Zn", "O", "O", "O", "O", "H", "H", "H", "F", "F", "H", "F", "H", "F", "O", "O", "Ga", "Zn", "O", "O", "O", "Ga", "Ga", "Ga", "H", "F", "F", "O", "F", "H"], "positions": [[8.868, 9.608, 3.05], [4.489, 2.702, 5.114], [3.717, 7.121, 3.902], [6.086, 3.032, 4.03], [6.423, 4.947, 3.963], [3.377, 4.463, 5.578], [2.622, 1.39, 5.402], [1.716, 3.176, 5.243], [3.888, 10.652, 4.162], [0.259, 7.92, 5.051], [0.766, 6.134, 4.088], [2.601, 5.678, 4.016], [10.501, 5.272, 5.447], [7.698, 0.346, 4.124], [4.83, 9.322, 5.173], [9.493, 8.29, 4.071], [5.386, 7.717, 4.442], [3.435, 8.628, 6.243], [8.09, 4.944, 6.619], [6.345, 10.305, 5.376], [8.415, 7.617, 5.45], [1.709, 9.127, 5.236], [9.246, 10.39, 5.787], [6.727, 6.307, 5.645], [10.23, 7.105, 6.838], [7.258, 2.042, 5.269], [2.184, 5.177, 7.183], [3.678, 0.929, 7.12], [9.913, 2.411, 6.734], [0.573, 3.853, 6.89], [4.987, 5.459, 6.582], [7.68, 9.351, 6.783], [4.381, 7.154, 7.381], [0.994, 0.127, 5.881], [10.218, 0.599, 6.681], [8.079, 2.971, 6.749], [5.629, 1.426, 6.6], [6.286, 7.765, 7.385], [2.419, 8.978, 7.968], [6.467, 2.804, 7.964], [10.09, 6.826, 2.95], [9.985, 6.903, 2.0], [9.552, 5.044, 5.396], [6.706, 1.677, 2.732], [6.159, 1.301, 2.038], [6.772, 5.285, 3.134], [2.513, 8.651, 3.381], [1.832, 8.44, 2.737], [3.297, 10.146, 3.561], [2.275, 5.557, 9.243], [0.593, 8.456, 7.843], [3.23, 7.406, 8.866], [10.457, 5.487, 8.203], [7.173, 5.72, 9.244], [10.265, 9.221, 9.065], [8.78, 8.242, 8.35], [6.556, 0.075, 8.056], [5.688, 4.583, 8.281], [2.764, 10.293, 9.371], [1.361, 2.286, 8.372], [2.874, 1.252, 8.757], [9.911, 0.207, 8.438], [4.194, 4.731, 9.57], [4.259, 1.774, 9.873], [8.831, 3.416, 9.436], [8.703, 5.023, 8.474], [7.124, 7.612, 9.231], [6.502, 1.268, 9.729], [3.881, 8.677, 10.221], [2.626, 8.703, 11.716], [9.613, 1.201, 12.447], [1.569, 2.658, 12.314], [10.346, 1.994, 9.411], [4.572, 3.377, 10.719], [0.311, 1.395, 11.214], [6.455, 10.808, 11.539], [1.46, 6.469, 11.01], [1.699, 10.377, 11.11], [3.514, 3.57, 12.275], [6.384, 3.068, 10.917], [5.719, 8.319, 10.235], [0.769, 4.502, 13.136], [5.621, 11.105, 11.942], [1.829, 7.357, 11.32], [3.25, 8.809, 12.461], [1.222, 3.987, 10.494], [2.639, 0.864, 12.272], [3.454, 4.494, 12.556], [8.498, 1.038, 10.59], [0.135, 4.184, 13.8], [0.242, 1.969, 13.815], [8.088, 8.121, 11.036], [9.968, 7.076, 12.997], [7.977, 3.972, 11.103], [-1.028, 8.836, 12.162], [8.985, -0.401, 13.232], [9.226, 5.395, 11.187], [10.894, 9.329, 10.734], [8.251, 6.679, 12.278], [6.48, 8.946, 11.839], [10.876, 5.788, 11.972], [8.999, -0.49, 14.19], [7.019, 5.247, 12.405], [8.789, 2.996, 12.492], [7.157, 7.862, 13.345], [4.917, 9.039, 12.863], [6.426, 7.565, 13.902]], "held_atoms": [0, 1, 2, 3, 4, 5, 6, 7, 8, 9, 10, 11, 12, 13, 14, 15, 16, 17, 18, 19, 20, 21, 22, 23, 24, 25, 26, 27, 28, 29, 30, 31, 32, 33, 34, 35, 36, 37, 38, 39, 40, 41, 42, 43, 44, 45, 46, 47, 48], "kicked_atoms": [90], "direction_of_the_kick": [0, 0, 1], "moves_of_over_0.2_Å_by_the_end_of_the_trial_at_6.129_eV": {"Zn 70": [-0.2, -0.04, -0.02], "O 74": [-0.07, 0.09, 0.18], "O 81": [-0.16, -0.11, 0.1], "H 87": [0.19, -0.09, 0.2], "H 89": [0.04, 0.26, 0.31], "F 90": [0.17, 0.3, 3.66]}}, "notes_on_the_results": {"doubts": ["At 5.809 eV much binding remained where the trajectory stopped, 1.32 eV (23% of the kick). That usually means that the fragment still shares charge with the slab, which r²SCAN exaggerates. Any further loss to the slab is neglected.", "At 6.129 eV much binding remained where the trajectory stopped, 1.36 eV (22% of the kick). That usually means that the fragment still shares charge with the slab, which r²SCAN exaggerates. Any further loss to the slab is neglected."]}, "run_times": ["r²SCAN relaxation in VASP (107 atoms): 946 s on 32 vCPUs (Intel Xeon).", "single point in VASP (r²SCAN), 8 runs (106 to 107 atoms): 107 to 755 s each on 32 vCPUs (AMD EPYC, Intel Xeon).", "single points of a free atom or molecule in VASP, in several spin states (r²SCAN) (1 atoms): 45 s on 16 vCPUs (AMD EPYC).", "a leg of a r²SCAN trajectory in VASP, 11 runs (107 atoms): 3,222 to 5,228 s each on 32 vCPUs (AMD EPYC, Intel Xeon).", "single points in VASP (r²SCAN, r²SCAN+rVV10, PBEsol, RPBE), 2 runs (106 to 107 atoms): 184 to 480 s each on 32 vCPUs (AMD EPYC, Intel Xeon).", "single points of a free atom or molecule in VASP, in several spin states (r²SCAN, r²SCAN+rVV10, PBEsol, RPBE) (1 atoms): 59 s on 16 vCPUs (AMD EPYC).", "r²SCAN single point in VASP, with Bader's charges by critic2 (107 atoms): 149 s on 32 vCPUs (AMD EPYC).", "single points in VASP (r²SCAN, HSE06), 2 runs (106 to 107 atoms): 709 to 1,157 s each on 32 vCPUs (AMD EPYC, Intel Xeon).", "single points of a free atom or molecule in VASP, in several spin states (r²SCAN, HSE06) (1 atoms): 47 s on 16 vCPUs (AMD EPYC)."]}